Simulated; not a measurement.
{"material": "amorphous Ge₂₆Se₆₁S₁₃", "family": "infrared chalcogenide glasses", "design": {"base": "Se", "second": "Ge", "second_percent": 26, "third": "S", "third_percent": 13, "fourth": null, "fourth_percent": 0}, "nominal_atomic_percent": {"Ge": 26.0, "S": 13.0, "Se": 61.0}, "method": "One cell of this glass, which learned potentials quenched from the melt and DFT then relaxed. One cell's values scatter about the glass's. The melts were cooled under a load, which was chosen to bring six trial glasses near their measured densities. So fast a quench leaves more disorder than a real glass has, and the composition may really crystallise or unmix. VASP then calculated the cells in r²SCAN+rVV10 at one k-point, without spin. A cell counts as relaxed if no force is over 0.15 eV/Å. A learned potential proposes how the ions follow a strain or a field, and directions in which it slides are pinned. That can leave one cell's modulus a fifth too high. The moduli are Voigt's averages, an upper bound. Neighbours are counted within 0.4 Å of the sum of their covalent radii but not across four-membered rings, and their means are over the atoms. The mean bond length averages each kind of bond's median. The formation energy is from the elements' crystals and molecules, whose runs had their own cutoff and k-meshes, with no correction. The electrons' responses are plain r²SCAN's. The spectrum is of independent electrons on a finer mesh, with the empty bands raised by HSE06's shift. Tauc's line is fitted where α is 100,000 to 400,000 per cm. The index is at 1550 nm, from that spectrum alone. The index leaves out the defects' absorption, below the Tauc gap or under 0.25 eV in r²SCAN. A nearly gapless cell's index can be a fifth from the others'.", "check_against_measurements": {"summary": "Against measurements on chalcogenide films and glasses, this method's mean error, and its root-mean-square error in a change, were: density 3% low and 4% (32 cases, and 1 with no value); Young's modulus 14% low and 20% (32 cases); index 7% high and 11% (18 cases); dielectric constant κ 4% high and 24% (8 cases, and 2 with no value); Tauc gap 22% low and 29% (27 cases). Over amorphous materials of all sorts, they were 1% high and 2% for 50 bond lengths, and 1% high and 13% for 53 coordination numbers. Between like materials the Tauc gap did no better than predicting no change. There were too few cases to judge dielectric constant κ. No formation energy or thermal conductivity was compared.", "properties": {"density": {"bar": "met", "least_change_taken_as_resolved": "10%"}, "Young's modulus": {"bar": "missed, with an error in a change of 20%, against a bar of 13% and 44% for predicting no change", "least_change_taken_as_resolved": "22%"}, "refractive index": {"bar": "missed, with an error in a change of 11%, against a bar of 3.5% and 22% for predicting no change", "least_change_taken_as_resolved": "13%"}, "mean bond length": {"bar": "missed, with an error in a change of 2.7% among films, against a bar of 2% and 22% for predicting no change", "least_change_taken_as_resolved": "4%"}, "mean coordination number": {"bar": "missed, with an error in a change of 13% (15% among films), against a bar of 10% and 69% for predicting no change", "least_change_taken_as_resolved": "17%"}}, "failed": {"Tauc gap, between like materials": "an error in a change of 29%, against a bar of 9% and 24% for predicting no change"}}, "atoms_in_the_cell": {"Ge": 26, "S": 13, "Se": 61}, "density_g_per_cm3": 3.915, "youngs_modulus_gpa": 12.384, "mean_coordination": 2.52, "mean_bond_length_angstrom": 2.348, "formation_energy_ev_per_atom": -0.165, "static_dielectric_constant": 7.43, "refractive_index": 2.388, "tauc_gap_ev": 1.872, "bulk_modulus_gpa": 10.262, "shear_modulus_gpa": 4.767, "electronic_dielectric_constant": 5.632, "hse06_gap_between_levels_at_gamma_ev": 2.099, "failures": [], "structure_from_the_learned_potential": {"cubic_cell_side_angstrom": 14.459, "positions_angstrom": {"Ge": [[2.581, 10.341, 4.178], [0.516, 5.792, 3.977], [1.631, 9.174, 11.242], [9.719, 13.784, 13.318], [14.374, 11.616, 6.224], [6.398, 1.0, 3.332], [9.249, 3.386, 3.494], [9.186, 6.4, 1.747], [11.56, 11.004, 8.207], [13.538, 6.381, 8.791], [6.061, 6.937, 0.56], [0.13, 10.452, 14.131], [10.788, 4.973, 10.52], [8.431, 10.24, 6.964], [13.19, 14.184, 9.38], [3.01, 6.94, 5.381], [11.24, 11.499, 0.939], [2.482, 6.444, 9.987], [11.014, 2.003, 11.036], [2.704, 11.664, 0.731], [8.464, 9.361, 14.269], [9.974, 0.085, 2.535], [5.711, 0.974, 7.832], [6.709, 12.568, 7.463], [5.498, 3.85, 13.738], [10.076, 7.714, 8.451]], "S": [[8.407, 8.027, 6.992], [10.784, 9.449, 9.639], [11.536, 12.494, 13.421], [0.669, 10.024, 3.064], [0.67, 12.531, 0.296], [4.047, 8.646, 4.34], [10.661, 1.705, 3.921], [13.737, 10.587, 8.114], [14.184, 10.093, 11.953], [6.898, 5.554, 13.451], [3.262, 10.27, 10.482], [6.748, 11.072, 5.765], [7.17, 6.898, 2.513]], "Se": [[7.889, 13.614, 3.183], [13.099, 13.624, 5.859], [10.491, 3.785, 12.529], [0.203, 2.224, 4.333], [4.336, 5.853, 7.048], [4.363, 2.129, 6.209], [5.128, 1.089, 1.274], [0.727, 7.502, 5.64], [4.298, 12.541, 13.663], [3.844, 6.355, 0.975], [8.962, 6.371, 10.038], [12.757, 5.138, 1.165], [0.899, 8.011, 8.975], [2.168, 9.376, 0.29], [14.006, 1.4, 2.221], [12.755, 6.213, 10.975], [6.503, 1.686, 13.927], [10.732, 6.788, 3.511], [13.182, 1.099, 11.341], [6.091, 9.146, 14.263], [1.496, 3.765, 0.111], [14.33, 6.725, 1.854], [2.959, 12.667, 11.79], [9.787, 7.387, 14.137], [0.851, 13.069, 9.344], [2.36, 0.602, 11.96], [8.786, 10.568, 12.262], [6.627, 2.086, 9.748], [4.444, 0.384, 4.645], [9.996, 1.09, 0.393], [10.903, 3.182, 8.974], [7.744, 0.159, 6.916], [11.9, 6.878, 7.156], [3.988, 3.833, 11.86], [10.501, 11.03, 6.096], [1.628, 4.229, 9.792], [11.167, 12.937, 9.486], [7.729, 12.448, 13.171], [12.672, 9.623, 0.811], [11.67, 12.91, 2.818], [9.32, 4.085, 1.248], [2.264, 11.35, 6.296], [13.399, 4.142, 4.689], [1.448, 1.518, 0.939], [2.307, 7.121, 12.232], [0.24, 4.488, 7.916], [3.797, 11.91, 2.824], [4.673, 13.344, 8.344], [2.735, 4.956, 4.093], [9.728, 5.214, 4.944], [7.067, 3.032, 4.325], [5.594, 4.119, 10.159], [4.484, 7.229, 8.931], [9.184, 10.599, 1.704], [7.91, 11.265, 9.023], [2.015, 0.65, 9.652], [13.39, 0.97, 7.328], [13.423, 10.291, 4.473], [4.429, 4.08, 1.374], [13.837, 4.117, 13.738], [9.274, 0.423, 11.269]]}}, "structure_relaxed_by_dft": {"cubic_cell_side_angstrom": 14.456, "positions_angstrom": {"Ge": [[2.555, 10.322, 4.236], [0.475, 5.739, 3.942], [1.725, 9.248, 11.204], [9.726, 13.787, 13.25], [14.369, 11.67, 6.278], [6.383, 0.984, 3.377], [9.235, 3.354, 3.51], [9.158, 6.37, 1.743], [11.555, 11.039, 8.197], [13.594, 6.395, 8.762], [6.05, 6.912, 0.512], [0.152, 10.473, 14.103], [10.831, 5.01, 10.513], [8.431, 10.24, 6.942], [13.166, 14.208, 9.394], [2.965, 6.887, 5.382], [11.226, 11.496, 0.877], [2.537, 6.48, 9.976], [11.019, 2.029, 11.041], [2.732, 11.667, 0.777], [8.467, 9.332, 14.227], [9.979, 0.073, 2.484], [5.683, 0.975, 7.831], [6.677, 12.56, 7.452], [5.491, 3.812, 13.756], [10.112, 7.72, 8.415]], "S": [[8.421, 8.018, 6.969], [10.763, 9.472, 9.614], [11.528, 12.465, 13.335], [0.614, 10.164, 3.126], [0.694, 12.54, 0.319], [4.025, 8.61, 4.399], [10.67, 1.669, 3.9], [13.732, 10.592, 8.148], [14.236, 10.119, 11.922], [6.914, 5.51, 13.424], [3.274, 10.362, 10.326], [6.728, 11.052, 5.752], [7.147, 6.937, 2.48]], "Se": [[7.884, 13.599, 3.109], [13.044, 13.647, 5.934], [10.492, 3.83, 12.525], [0.202, 2.213, 4.383], [4.255, 5.774, 7.06], [4.286, 2.097, 6.226], [5.119, 1.094, 1.321], [0.683, 7.491, 5.574], [4.341, 12.592, 13.764], [3.829, 6.324, 0.929], [8.991, 6.39, 10.013], [12.727, 5.121, 1.114], [0.96, 8.02, 8.94], [2.168, 9.383, 0.313], [14.097, 1.315, 2.278], [12.813, 6.232, 10.955], [6.523, 1.652, 13.972], [10.708, 6.732, 3.524], [13.153, 1.074, 11.403], [6.097, 9.112, 14.155], [1.509, 3.74, 0.099], [14.288, 6.69, 1.818], [2.957, 12.748, 11.912], [9.795, 7.352, 14.128], [0.833, 13.096, 9.357], [2.034, 0.575, 12.099], [8.795, 10.551, 12.215], [6.682, 2.133, 9.665], [4.407, 0.344, 4.664], [10.059, 1.085, 0.344], [10.952, 3.212, 8.966], [7.705, 0.156, 6.876], [11.923, 6.843, 7.136], [4.009, 3.748, 11.851], [10.501, 11.045, 6.073], [1.67, 4.261, 9.806], [11.122, 12.977, 9.45], [7.736, 12.442, 13.078], [12.671, 9.634, 0.775], [11.677, 12.896, 2.76], [9.258, 4.043, 1.268], [2.26, 11.409, 6.325], [13.337, 4.106, 4.664], [1.587, 1.522, 1.072], [2.419, 7.206, 12.224], [0.31, 4.493, 7.907], [3.836, 11.841, 2.874], [4.671, 13.329, 8.404], [2.682, 4.868, 4.116], [9.619, 5.219, 4.948], [7.053, 3.017, 4.368], [5.618, 4.141, 10.171], [4.542, 7.213, 8.886], [9.157, 10.619, 1.648], [7.922, 11.272, 9.005], [1.997, 0.678, 9.766], [13.396, 1.029, 7.361], [13.414, 10.279, 4.574], [4.432, 4.06, 1.41], [13.839, 3.993, 13.73], [9.22, 0.501, 11.254]]}}, "run_times": ["melt and quench on a learned NEP in LAMMPS, and an anneal on PET-MAD-S 1.6, 6 runs (100 atoms): 1,154 to 1,224 s each on 4 vCPUs (AMD EPYC).", "r²SCAN+rVV10 relaxation in VASP, 6 runs (100 atoms): 431 to 2,283 s each on 16 vCPUs (AMD EPYC, Intel Xeon).", "r²SCAN response to a field in VASP, 4 runs (100 atoms): 1,379 to 2,223 s each on 16 vCPUs (AMD EPYC, Intel Xeon).", "r²SCAN+rVV10 force constants in VASP, 4 runs (100 atoms): 572 to 1,560 s each on 16 vCPUs (AMD EPYC, Intel Xeon).", "r²SCAN+rVV10 elastic constants in VASP, 6 runs (100 atoms): 1,195 to 1,951 s each on 16 vCPUs (AMD EPYC, Intel Xeon).", "HSE06 levels in VASP, 4 runs (100 atoms): 165 to 225 s each on 16 vCPUs (AMD EPYC, Intel Xeon).", "r²SCAN optical spectrum in VASP, 4 runs (100 atoms): 476 to 924 s each on 16 vCPUs (AMD EPYC, Intel Xeon)."]}